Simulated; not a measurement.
{"formula": "NiCu2Al3", "space_group": "Cmmm", "property": "orbital make-up of the electronic states", "method": {"name": "r²SCAN, with Löwdin's projections of the states", "program": "our DFT code", "known_error": "In our tests on 61 crystals, our DFT code and VASP agreed within 0.05 eV on a centre and 1 point on a share nine times in ten, but another choice of orbitals often changes a share by 10 to 60% of itself, and typically moves a centre by 0.1 eV, or by 0.3 for an early metal's d and 0.7 for a metal's p."}, "notes": ["Our DFT code projects the states on free atoms' orbitals, made orthogonal by Löwdin's method, and our own script averages over energy, so counts and shares are approximate.", "A shell's centre is the mean energy of the middle 80% of its filled states, over all its element's atoms, and its marks are the means around their 10% and 90% points. Its count includes its share of the bonds, so a formally empty shell has one too.", "Energies are from the Fermi level, and states are counted down to −12 eV, or −17 for Al 3p. A shell may have gaps between its marks, so its centre is a mean and needn't be a level. Weight in a distant band can pull a mark far out, and the centre too.", "Densities of states are of both spins, and are converged to about 5%, except beside narrow peaks and in dips. Those at the Fermi level are averaged over about 0.1 eV, so beside a steep edge they take in its tail.", "The rest of the states lies in shells that aren't named, such as most elements' outer s, or in no orbital, as between the atoms. Most metals' empty p shells aren't projected on, so their neighbours' counts and shares take in part of that weight."], "caution": "The crystal's structure or ground state is in some doubt; see the notes after the results.", "structure": {"cell": {"a": 2.964, "b": 12.467, "c": 4.074}, "sites": [["Ni", "2a", 0, 0, 0], ["Cu", "4j", 0, 0.1695, 0.5], ["Al", "2c", 0.5, 0, 0.5], ["Al", "4i", 0, 0.3427, 0]], "relaxed_in": "r²SCAN", "starting_structure": "a calculated one from the Alexandria database"}, "values": {"filled_shells": {"Ni 3d": {"electrons_per_atom": 9.0, "centre_eV": -2.75, "lower_mark_eV": -4.3, "upper_mark_eV": -1.4}, "Cu 3d": {"electrons_per_atom": 9.7, "centre_eV": -4.33, "lower_mark_eV": -5.5, "upper_mark_eV": -3.1}, "Al 3p": {"electrons_per_atom": 2.5, "centre_eV": -4.8, "lower_mark_eV": -9.0, "upper_mark_eV": -1.2}}, "states_at_the_fermi_level_per_eV_per_atom": 0.15, "mean_states_per_eV_per_atom_in_ranges_from_the_fermi_level": {"−1.5 to 0 eV": 0.31, "−0.3 to 0 eV": 0.17, "0 to 0.3 eV": 0.16, "0 to 1.5 eV": 0.29}, "shares_at_the_fermi_level_percent": {"Al 3p": 51, "Ni 3d": 18, "Cu 3d": 8, "the rest": 22}, "states_at_the_fermi_level_per_eV_per_atom_of_its_element": {"Ni 3d": 0.17, "Cu 3d": 0.038, "Al 3p": 0.16}}, "ground_state": {"method": "r²SCAN", "program": "our DFT code", "energy_above_hull_meV_per_atom": 57, "magnetic_order": "none"}, "notes_on_the_results": {"notes": ["Within 1.5 eV of the Fermi level the density of states, per eV and atom and averaged over about 0.1 eV, is highest (0.52) at −1.45 eV. Within 1.5 eV of the Fermi level it is lowest (0.15) at the Fermi level.", "The remaining notes are on the crystal's structure and ground state.", "Another structure of this formula, one from Alexandria in space group P4/mmm, lies 18 meV per atom below the crystal."]}, "run_times": {"this_property": ["Our DFT code, r²SCAN single point with density of states (6 atoms, 1,296 k-points, 8,464-point k-mesh for the density of states): 17 s on 16 vCPUs (AMD EPYC)."]}}